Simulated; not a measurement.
{"layers_of": "N", "formula": "N", "series": "Only the coverage changes.", "face": "ScSi(010)", "about": "Part of a network of reactions for the thermal atomic layer deposition of ScSi on itself. The slab was cut from the crystal at rev-vdW-DF2's lattice (a = 3.975, b = 9.870, c = 3.658 Å), and is 7.6 Å thick, with its lowest 50% of atoms held and Sc and Si outermost. In rev-vdW-DF2 it had the lowest surface energy of 26 endings of 9 low-index faces that aren't polar, each in its smallest cell, at chemical potentials midway between those of the film's equilibria with its two neighbouring solids. In rev-vdW-DF2's tests of this slab with Cl, CO and an adatom, a finer k-mesh than the energies' moved an energy of adsorption by up to 0.01 eV (0.6%), a wider cell (where the site was the same) by 0.007 eV (0.3%), and more held layers by 0.02 eV (1.1%), where the percentages are of those energies' mean size. Its low work function can bring the program's warning of density in the vacuum, but 7.5 Å more vacuum moved the energies of HN(CH₃)₂, CH₃ and Br by at most 0.001 eV (0.1% of their binding).", "method": "Plane-wave PAW DFT in our DFT code. rev-vdW-DF2 made the structures and vibrations, from starts that learned potentials proposed, and r²SCAN+rVV10, optB88-vdW and RPBE are single points on those structures. optB88-vdW is close kin to rev-vdW-DF2, so their agreement shows little. RPBE has no dispersion, so it binds large fragments too weakly, to the slab and to each other. A star marks what is adsorbed. Energies are electronic, with no zero-point energy unless they say so. PET-MAD ran with D3 dispersion. The slab is Sc32Si32, with its lowest 32 atoms held, in a cell of 1.16 nm² by 22.5 Å, with a dipole correction. Its k-mesh is 2×2 shifted for structures and 3×3 for energies, which are extrapolated from a Gaussian smearing of 0.2 eV. Each energy had a search for lower electronic states. rev-vdW-DF2's also tested for a magnet, and the other methods have spin only where it found one. Each layer is the lowest that was found with every copy whole and touching the slab, and with no atom of the slab over about 1.8 Å from its site. It has to repeat with the cell, so an order that doesn't fit is missed. Copies may not come within bonding distance, of about 1.25 single bonds, except by metal, Si or B atoms, or as bare P. Nothing here tests a layer against breaking up, or against a compound of the film.", "known_errors": ["Against 9 binding energies of H, O and small molecules on Ru, Rh and Ir, derived from measurements, the mean absolute error was 0.33 eV (29% of the mean size) in rev-vdW-DF2, 0.49 (43%) in r²SCAN+rVV10, 0.33 (29%) in optB88-vdW and 0.29 (25%) in RPBE. In rev-vdW-DF2, all of them were too strong. RPBE's error is mostly that of NH₃ and two alkanes, which it binds too weakly or not at all. In rev-vdW-DF2, 7 differences between them of over 0.2 eV (0.61 on average) were 25% off, and 100% had the right sign. So rev-vdW-DF2 missed our pass mark (0.2 eV and 25%, with differences under 50% off and 85% right in sign). Trends between faces are barely tested. No measured case had a halogen, a precursor or a large ligand, or was on Mo or a compound.", "Against the 7 densest layers seen in vacuum on Ru and Rh, the mean absolute error was 0.10 of a layer (17% of the mean size) in rev-vdW-DF2, 0.14 (23%) in r²SCAN+rVV10, 0.10 (17%) in optB88-vdW and 0.08 (14%) in RPBE. Ours end where one more molecule binds by under 30 kT, partly at assumed temperatures, and Cl's and Br's were 56% and 31% too dense in rev-vdW-DF2, though slow sticking may limit the measured ones. Against 2 measured falls of binding with coverage on Ru, the mean absolute error was 0.18 eV (41% of the mean size) in rev-vdW-DF2, 0.15 (34%) in r²SCAN+rVV10, 0.18 (40%) in optB88-vdW and 0.07 (16%) in RPBE. So rev-vdW-DF2 met our pass mark (20% in the layers, and 0.2 eV and 50% in the falls). No measured case was of a large ligand, or on Mo or a compound.", "For 42 random fragments and faces, a search twice as long from another seed differed by 0.010 eV a copy on average over 216 counts (4% of their mean change with coverage), and 0.24 at worst, where no atom of the slab had moved by over 0.8 Å. Where one had, it was 0.037 eV a copy on average over 69 counts (11% of their mean change with coverage), and 0.23 at worst.", "In 54 random cases with no spin in the narrower cells, VASP's r²SCAN+rVV10 gave the changes in a copy's mean energy with coverage within 0.011 eV of this program's on average (2.4% of their mean size), and 0.05 eV at worst."], "search": "At each count the learned potential PET-MAD began 64 to 128 relaxations, of ordered and random arrangements and of changes to the lowest. Another learned potential also ranked the lowest, with short anneals. DFT relaxed up to 4 of each count, and a lower one may exist.", "reaction": "½ N2(g) → N*", "how_to_read": "A further copy's energy is the mean for those added since the row before. Structures have z from the clean slab's highest atom. Only the last listed copy vibrates, with everything else still, and it needn't be a typical one.", "clean_face_in_rev-vdW-DF2": {"sides_Å": [[10.8, 0.0], [-0.9, 10.77]], "repeats_of_its_smallest_cell": 8, "work_function_eV": 2.93, "highest_atoms_Å": "Si 6.81 7.40 -2.08; Si 1.41 7.40 -2.08; Si 4.34 4.71 -2.08; Si 7.26 2.02 -2.08; Si 9.74 4.71 -2.08; Si 1.86 2.02 -2.08; Si 3.89 10.10 -2.08; Si 9.29 10.10 -2.08; Si 5.58 6.06 -0.42; Si 0.17 6.06 -0.42; Si 3.10 3.37 -0.42; Si 6.02 0.67 -0.42; Si 8.50 3.37 -0.42; Si 0.62 0.67 -0.42; Si 2.65 8.75 -0.42; Si 8.05 8.75 -0.42; Sc 8.28 6.06 0.00; Sc 2.87 6.06 0.00; Sc 5.80 3.37 0.00; Sc 8.72 0.67 0.00; Sc 0.40 3.37 0.00; Sc 3.32 0.67 0.00; Sc 5.35 8.75 0.00; Sc -0.05 8.75 0.00"}, "layers": [{"copies": 1, "per_nm²": 0.9, "each_further_copy_eV": {"rev-vdW-DF2": -0.95, "r²SCAN+rVV10": -0.96, "optB88-vdW": -1.01, "RPBE": -0.51, "range": "0.50 eV, 58% of their mean size (0.06 eV without RPBE)", "signs": "agree"}, "in_rev-vdW-DF2": {"copies_by_their_bonds": {"N to 2 Sc and 2 Si": 1}, "bonds_to_the_slab_Å": {"N–Sc": "2.10", "N–Si": "1.94 to 1.95"}, "mean_bader_charge_e": -1.91, "work_function_eV": 3.11, "largest_move_of_a_slab_atom_Å": 0.2, "the_last_copy's_wavenumbers_cm-1": "370 388 482", "structure_Å": "N 1.86 2.02 0.67"}}, {"copies": 4, "per_nm²": 3.4, "each_further_copy_eV": {"rev-vdW-DF2": -1.24, "r²SCAN+rVV10": -1.38, "optB88-vdW": -1.33, "RPBE": -0.76, "range": "0.62 eV, 53% of their mean size (0.14 eV without RPBE)", "signs": "agree"}, "mean_of_all_copies_eV": {"rev-vdW-DF2": -1.17, "r²SCAN+rVV10": -1.28, "optB88-vdW": -1.25, "RPBE": -0.7}, "in_rev-vdW-DF2": {"copies_by_their_bonds": {"N to 2 Sc and 1 Si": 3, "N to 3 Sc and 2 Si": 1}, "bonds_to_the_slab_Å": {"N–Sc": "2.04 to 2.43", "N–Si": "1.71 to 1.84"}, "to_the_nearest_other_copy_Å": "2.77 to 3.03", "mean_bader_charge_e": -1.94, "work_function_eV": 3.67, "largest_move_of_a_slab_atom_Å": 0.75, "the_last_copy_is_bonded": "N to 2 Sc and 1 Si", "the_last_copy's_wavenumbers_cm-1": "417 492 661", "structure_Å": "N 5.40 1.25 0.82; N 6.62 10.06 -0.11; N 7.07 7.62 1.12; N 9.10 9.82 1.12"}}, {"copies": 6, "per_nm²": 5.2, "each_further_copy_eV": {"rev-vdW-DF2": -1.11, "r²SCAN+rVV10": -1.13, "optB88-vdW": -1.15, "RPBE": -0.74, "range": "0.41 eV, 40% of their mean size (0.04 eV without RPBE)", "signs": "agree"}, "mean_of_all_copies_eV": {"rev-vdW-DF2": -1.15, "r²SCAN+rVV10": -1.23, "optB88-vdW": -1.22, "RPBE": -0.71}, "in_rev-vdW-DF2": {"copies_by_their_bonds": {"N to 2 Sc and 1 Si": 4, "N to 2 Sc and 2 Si": 2}, "bonds_to_the_slab_Å": {"N–Sc": "2.00 to 2.26", "N–Si": "1.78 to 1.82"}, "to_the_nearest_other_copy_Å": "2.88", "mean_bader_charge_e": -1.88, "work_function_eV": 4.19, "largest_move_of_a_slab_atom_Å": 0.35, "the_last_copy_is_bonded": "N to 2 Sc and 1 Si", "the_last_copy's_wavenumbers_cm-1": "420 499 554", "structure_Å": "N 3.89 10.10 0.64; N 4.34 4.71 0.64; N 6.76 1.40 0.92; N 6.31 6.78 0.92; N 1.91 8.02 0.92; N 2.36 2.64 0.92"}}, {"copies": 8, "per_nm²": 6.9, "mean_of_all_copies_eV": {"rev-vdW-DF2": -1.18, "r²SCAN+rVV10": -1.3, "optB88-vdW": -1.26, "RPBE": -0.74}, "in_rev-vdW-DF2": {"copies_by_their_bonds": {"N to 2 Sc and 1 Si": 6, "N to 2 Sc and 2 Si": 2}, "bonds_to_the_slab_Å": {"N–Sc": "2.02 to 2.35", "N–Si": "1.71 to 1.81"}, "to_the_nearest_other_copy_Å": "2.88 to 3.54", "mean_bader_charge_e": -1.97, "work_function_eV": 3.85, "largest_move_of_a_slab_atom_Å": 0.84, "the_last_copy_is_bonded": "N to 2 Sc and 1 Si", "the_last_copy's_wavenumbers_cm-1": "307 424 602", "structure_Å": "N 3.23 3.69 0.90; N 9.29 2.84 0.83; N 5.29 1.11 0.90; N 8.84 8.25 0.85; N 7.03 4.63 0.20; N 6.60 10.08 0.14; N 4.93 6.49 0.87; N 1.98 9.29 0.86"}}, {"copies": 10, "per_nm²": 8.6, "mean_of_all_copies_eV": {"rev-vdW-DF2": -1.27, "r²SCAN+rVV10": -1.4, "optB88-vdW": -1.38, "RPBE": -0.78}, "in_rev-vdW-DF2": {"copies_by_their_bonds": {"N to 2 Sc and 1 Si": 6, "N to 2 Sc and 2 Si": 2, "N to 3 Sc and 1 Si": 2}, "bonds_to_the_slab_Å": {"N–Sc": "2.00 to 2.43", "N–Si": "1.66 to 1.80"}, "to_the_nearest_other_copy_Å": "2.78 to 2.95", "copies_under_a_slab_atom": 2, "mean_bader_charge_e": -1.97, "work_function_eV": 4.36, "largest_move_of_a_slab_atom_Å": 1.7, "the_last_copy_is_bonded": "N to 3 Sc and 1 Si", "the_last_copy's_wavenumbers_cm-1": "258 589 726", "structure_Å": "N 9.01 10.10 1.54; N 1.02 5.33 0.76; N 1.80 9.47 0.76; N 7.11 4.62 0.30; N 6.51 10.19 0.30; N 9.32 2.83 0.87; N 3.72 7.41 -0.12; N 4.62 4.71 1.54; N 5.20 1.21 0.87; N 9.91 7.40 -0.12"}}, {"copies": 12, "per_nm²": 10.3, "mean_of_all_copies_eV": {"rev-vdW-DF2": -1.24, "r²SCAN+rVV10": -1.37, "optB88-vdW": -1.32, "RPBE": -0.72}, "in_rev-vdW-DF2": {"copies_by_their_bonds": {"N to 2 Sc and 1 Si": 4, "N to 2 Sc and 2 Si": 3, "N to 3 Sc and 2 Si": 3, "N to 3 Sc and 1 Si": 2}, "bonds_to_the_slab_Å": {"N–Sc": "1.99 to 2.49", "N–Si": "1.71 to 1.90"}, "to_the_nearest_other_copy_Å": "2.62 to 2.80", "copies_under_a_slab_atom": 2, "mean_bader_charge_e": -2.01, "work_function_eV": 3.38, "largest_move_of_a_slab_atom_Å": 1.29, "the_last_copy_is_bonded": "N to 2 Sc and 1 Si", "the_last_copy's_wavenumbers_cm-1": "402 539 556", "structure_Å": "N 3.93 10.21 0.70; N 9.59 2.25 -0.22; N 7.22 4.62 -0.10; N 9.38 9.91 0.75; N 9.67 4.66 0.85; N 1.34 9.94 -0.10; N 1.31 1.38 1.12; N 3.67 7.72 -0.25; N 9.20 7.24 -0.06; N 0.91 6.50 0.94; N 6.11 6.69 1.11; N 6.72 1.48 0.90"}}, {"copies": 14, "per_nm²": 12.0, "mean_of_all_copies_eV": {"rev-vdW-DF2": -1.3, "r²SCAN+rVV10": -1.43, "optB88-vdW": -1.39, "RPBE": -0.77}, "in_rev-vdW-DF2": {"copies_by_their_bonds": {"N to 2 Sc and 1 Si": 4, "N to 2 Sc and 2 Si": 4, "N to 3 Sc and 1 Si": 3, "N to 3 Sc and 2 Si": 3}, "bonds_to_the_slab_Å": {"N–Sc": "1.98 to 2.66", "N–Si": "1.71 to 1.91"}, "to_the_nearest_other_copy_Å": "2.67 to 2.83", "copies_under_a_slab_atom": 2, "mean_bader_charge_e": -2.04, "work_function_eV": 3.39, "largest_move_of_a_slab_atom_Å": 1.36, "the_last_copy_is_bonded": "N to 3 Sc and 2 Si", "the_last_copy's_wavenumbers_cm-1": "332 522 786", "structure_Å": "N 9.84 5.06 1.33; N 4.12 10.74 1.03; N 4.57 5.14 1.30; N 0.96 7.03 0.70; N 6.91 1.88 0.74; N 6.91 9.68 -0.07; N 7.25 4.38 -0.14; N 8.99 7.39 0.17; N 3.62 7.35 0.00; N 6.36 7.20 0.79; N 1.47 9.56 -0.17; N 9.51 10.61 1.28; N 1.45 1.93 0.65; N 9.51 2.05 -0.03"}}, {"copies": 16, "per_nm²": 13.8, "mean_of_all_copies_eV": {"rev-vdW-DF2": -1.43, "r²SCAN+rVV10": -1.6, "optB88-vdW": -1.53, "RPBE": -0.91}, "in_rev-vdW-DF2": {"copies_by_their_bonds": {"N to 2 Sc and 1 Si": 4, "N to 2 Sc and 2 Si": 4, "N to 3 Sc and 1 Si": 4, "N to 3 Sc and 2 Si": 4}, "bonds_to_the_slab_Å": {"N–Sc": "2.00 to 2.72", "N–Si": "1.73 to 1.76"}, "to_the_nearest_other_copy_Å": "2.70 to 2.74", "copies_under_a_slab_atom": 4, "mean_bader_charge_e": -2.06, "work_function_eV": 2.92, "largest_move_of_a_slab_atom_Å": 1.5, "the_last_copy_is_bonded": "N to 3 Sc and 1 Si", "the_last_copy's_wavenumbers_cm-1": "414 456 743", "structure_Å": "N 9.71 4.85 1.41; N 3.85 10.23 1.41; N 4.30 4.85 1.41; N 0.72 6.88 0.74; N 6.57 1.49 0.74; N 6.75 9.38 -0.07; N 7.20 3.99 -0.07; N 8.78 7.10 0.16; N 3.38 7.10 0.16; N 6.12 6.88 0.74; N 1.34 9.38 -0.07; N 9.26 10.23 1.41; N 1.17 1.49 0.74; N 9.23 1.72 0.16; N 3.83 1.72 0.16; N 1.79 3.99 -0.07"}}, {"copies": 17, "per_nm²": 14.6, "mean_of_all_copies_eV": {"rev-vdW-DF2": -1.42, "r²SCAN+rVV10": -1.58, "optB88-vdW": -1.52, "RPBE": -0.88}, "in_rev-vdW-DF2": {"copies_by_their_bonds": {"N to 3 Sc and 2 Si": 4, "N to 3 Sc and 1 Si": 4, "N to 2 Sc and 2 Si": 4, "N to 2 Sc and 1 Si": 2, "N to 4 Sc and 1 Si": 2, "N to 2 Sc and 3 Si": 1}, "bonds_to_the_slab_Å": {"N–Sc": "2.01 to 2.68", "N–Si": "1.69 to 1.87"}, "to_the_nearest_other_copy_Å": "2.56 to 2.88", "copies_under_a_slab_atom": 4, "mean_bader_charge_e": -2.08, "work_function_eV": 3.63, "largest_move_of_a_slab_atom_Å": 1.37, "the_last_copy_is_bonded": "N to 3 Sc and 1 Si", "the_last_copy's_wavenumbers_cm-1": "471 496 781", "structure_Å": "N 6.97 4.75 0.04; N 0.85 1.53 1.29; N 1.02 10.10 0.09; N 4.70 6.57 0.09; N 9.28 3.41 0.68; N 6.03 10.30 -0.05; N 2.53 8.08 1.19; N 10.34 0.48 -1.01; N 0.51 5.76 1.04; N 7.26 7.43 0.88; N 7.97 8.83 -1.46; N 9.21 9.68 1.13; N 9.82 7.37 -0.29; N 6.83 2.04 1.01; N 3.04 3.69 0.83; N 3.67 10.58 1.30; N 4.67 1.70 -0.48"}}, {"copies": 18, "per_nm²": 15.5, "mean_of_all_copies_eV": {"rev-vdW-DF2": -1.39, "r²SCAN+rVV10": -1.54, "optB88-vdW": -1.48, "RPBE": -0.84}, "in_rev-vdW-DF2": {"copies_by_their_bonds": {"N to 2 Sc and 2 Si": 5, "N to 3 Sc and 1 Si": 5, "N to 3 Sc and 2 Si": 3, "N to 2 Sc and 1 Si": 2, "N to 4 Sc and 1 Si": 1, "N to 1 Sc and 2 Si": 1, "N to 2 Sc and 3 Si": 1}, "bonds_to_the_slab_Å": {"N–Sc": "2.00 to 2.69", "N–Si": "1.70 to 1.83"}, "to_the_nearest_other_copy_Å": "2.59 to 2.81", "copies_under_a_slab_atom": 6, "mean_bader_charge_e": -2.07, "work_function_eV": 3.26, "largest_move_of_a_slab_atom_Å": 1.53, "the_last_copy_is_bonded": "N to 3 Sc and 1 Si", "the_last_copy's_wavenumbers_cm-1": "330 381 795", "structure_Å": "N 6.69 2.03 0.92; N 6.61 4.79 0.26; N 0.64 1.48 1.25; N 0.52 5.63 0.98; N 10.06 0.52 -0.95; N 1.81 3.13 -0.85; N 6.56 10.10 0.33; N 9.78 7.15 -0.46; N 7.20 7.38 0.90; N 9.28 9.53 1.13; N 4.39 2.38 -0.24; N 0.90 10.13 -0.12; N 3.47 4.42 1.13; N 3.59 10.74 0.90; N 8.00 8.79 -1.47; N 4.58 7.05 -0.06; N 2.37 8.25 1.23; N 9.01 3.38 0.72"}}], "denser_layers": "With 19 copies PET-MAD's relaxations left no such layer: two copies came within bonding distance (27 starts); one of the slab's atoms left its site (5 starts). DFT didn't try that count. So the last row is where the search ended, and a real layer may saturate before or after it.", "unevenness": "In rev-vdW-DF2 these counts lie above patches of a thinner and a denser layer: 4 (1.04 eV a cell), 6 (1.67 eV a cell), 8 (1.96 eV a cell), 10 (1.61 eV a cell), 12 (2.24 eV a cell), 14 (1.86 eV a cell). Either the copies gather into islands, or the denser layer rebuilds the face, or the cell or the search missed a lower arrangement.", "lower_structures": ["In rev-vdW-DF2, with 12 in the cell, a start in which one of the slab's atoms left its site ended 0.61 eV a cell lower, so that layer is at best metastable."], "whether_the_methods_agree_on_further_copies": {"margin_eV": 0.05, "on_each_member's_sign": {"agree": 3, "disagree": 0}, "on_each_pair's_order": {"agree": 2, "disagree": 0, "too_close_to_tell": 1}}, "doubts": ["Some of these results are doubtful; see the notes after them."], "notes_on_the_results": {"doubts": ["With 8, 10, 12, 14, 16, 17, 18 in the cell, atoms of the slab move by up to 1.7 Å, which the listed structures don't show. So those energies include a lifting of atoms or a rebuilding of the face, which wasn't searched for itself. They can lie several eV a cell above the lowest, so no further copy's energy is listed between such a row and the next.", "With 14, 16 in the cell, the slab's top atoms have slid sideways together, by up to 0.8 Å. Whether a thicker slab would do so wasn't tested."]}, "run_times": ["a search for a fragment's layers with the learned potential PET-MAD (88 atoms): 4,202 s on 16 vCPUs (Intel Xeon).", "anneals by molecular dynamics, and relaxations with a learned potential, and not DFT, 10 runs (65 to 82 atoms): 69 to 134 s each on one shared H100.", "relaxations with a learned potential, and not DFT, 10 runs (65 to 82 atoms): 1 to 3 s each on one shared H100.", "rev-vdW-DF2 relaxation of a slab in our DFT code, 39 runs (64 to 82 atoms): 32 to 259 s each on 16 vCPUs (AMD EPYC, Intel Xeon).", "rev-vdW-DF2 single point on a slab in our DFT code, with a search for lower electronic states, 12 runs (64 to 82 atoms): 38 to 699 s each on 16 vCPUs (AMD EPYC, Intel Xeon).", "r²SCAN+rVV10 single point on a slab in our DFT code, with a search for lower electronic states, 11 runs (64 to 82 atoms): 85 to 1,305 s each on 16 vCPUs (AMD EPYC, Intel Xeon).", "optB88-vdW single point on a slab in our DFT code, with a search for lower electronic states, 11 runs (64 to 82 atoms): 35 to 124 s each on 16 vCPUs (AMD EPYC, Intel Xeon).", "RPBE single point on a slab in our DFT code, with a search for lower electronic states, 11 runs (64 to 82 atoms): 29 to 187 s each on 16 vCPUs (AMD EPYC, Intel Xeon).", "rev-vdW-DF2 force constants of an adsorbate by finite differences in our DFT code, 10 runs (65 to 82 atoms): 64 to 317 s each on 16 vCPUs (AMD EPYC, Intel Xeon)."]}